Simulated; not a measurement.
{"formula": "Sr3In2(SeO3)6", "space_group": "R-3c", "property": "electric field gradients and quadrupole couplings", "method": {"name": "r²SCAN", "program": "dft", "known_error": "In our tests on 74 crystals, 83 quadrupole couplings of various elements lay typically 10% from the measured ones, and within 25% four times in five, though small ones can be far off."}, "notes": ["The gradients are for atoms at rest. Vzz is the tensor's principal value of largest size. A coupling is the size of eQVzz/h, for the isotope's tabulated quadrupole moment Q (Stone, IAEA, INDC(NDS)-0833, 2021). A site's number counts its element's sites in the structure's order.", "Spin–orbit coupling is left out, which can move the gradients at and beside In. In our tests it moved some heavy elements' by next to nothing, and Bi's in Bi₂Se₃ by over half.", "The remaining notes are on the crystal's structure and ground state.", "The gap in r²SCAN is typically 20 to 30% too narrow, by our tests."], "values": {"sites": {"Sr": {"Vzz_1e21_V_per_m2": 4.44, "asymmetry": 0.56, "isotope": "87Sr", "quadrupole_coupling_size_MHz": 32.8, "highest_NQR_line_MHz": 5.32}, "In1": {"Vzz_1e21_V_per_m2": -4.58, "asymmetry": 0.0, "Vzz_axis": "along c", "isotope": "115In", "quadrupole_coupling_size_MHz": 85.5, "highest_NQR_line_MHz": 14.3}, "In2": {"Vzz_1e21_V_per_m2": -1.05, "asymmetry": 0.0, "Vzz_axis": "along c", "isotope": "115In", "quadrupole_coupling_size_MHz": 19.7, "highest_NQR_line_MHz": 3.28}, "Se": {"Vzz_1e21_V_per_m2": -36.2, "asymmetry": 0.15}, "O1": {"Vzz_1e21_V_per_m2": 13.3, "asymmetry": 0.3, "isotope": "17O", "quadrupole_coupling_size_MHz": 8.26, "highest_NQR_line_MHz": 2.44}, "O2": {"Vzz_1e21_V_per_m2": 14.4, "asymmetry": 0.11, "isotope": "17O", "quadrupole_coupling_size_MHz": 8.94, "highest_NQR_line_MHz": 2.67}, "O3": {"Vzz_1e21_V_per_m2": 13.4, "asymmetry": 0.54, "isotope": "17O", "quadrupole_coupling_size_MHz": 8.28, "highest_NQR_line_MHz": 2.36}}}, "structure": {"cell": {"a": 8.906, "c": 41.108}, "sites": [["Sr", "18e", 0.4134, 0, 0.25], ["In", "6a", 0, 0, 0.25], ["In", "6b", 0, 0, 0], ["Se", "36f", 0.0075, 0.2927, 0.803], ["O", "36f", 0.0526, 0.2112, 0.0321], ["O", "36f", 0.0669, 0.2429, 0.3903], ["O", "36f", 0.1013, 0.2236, 0.2179]], "relaxed_in": "r²SCAN", "starting_structure": "a guess, made by putting other elements into another crystal's structure, and relaxing or resizing it with learned potentials"}, "ground_state": {"method": "r²SCAN", "program": "dft", "energy_above_hull_meV_per_atom": 0, "magnetic_order": "none"}, "notes_on_the_results": {"notes": ["By Löwdin's projections, In1's p orbital along the axis of Vzz holds 0.41 electrons, and the two across it 0.40 each on average; In2's p orbital along the axis of Vzz holds 0.40 electrons, and the two across it 0.40 each on average. These counts move charge from anions to cations, so they compare only between sites with like neighbours, and to about 0.03 electron. In our tests an imbalance of under 0.2 electron followed the gradient poorly."]}, "run_times": {"this_property": ["r²SCAN single point with electric field gradients (58 atoms, 49 k-points): 20 s on 16 vCPUs (AMD EPYC).", "r²SCAN single point (58 atoms, 49 k-points): 28 s on 16 vCPUs (AMD EPYC).", "Together these used 13 vCPU-minutes."]}}